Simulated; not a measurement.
{"formula": "C9H18CoN3OS2", "space_group": "P-1", "property": "effective masses", "method": {"name": "r²SCAN+rVV10 without spin–orbit coupling or phonons, as the bare bands' conductivity masses, averaged over each edge's carriers at 300 K", "program": "The DFT code and BoltzTraP2 26.3.1"}, "notes": ["A carrier's mass is the harmonic mean over directions.", "The distance to the next band is the least at one k-point, among the states within 0.1 eV of the edge.", "A density-of-states mass gives the effective density of states at 300 K, and can lie under the conductivity mass where a band isn't parabolic.", "Values are capped at 50 mₑ. A heavier mass is only rough, and the interpolation's noise can make it far too light.", "Coordinates of k are in the reciprocal axes of the conventional cell."], "caution": "Some of these results are doubtful; see the notes after them.", "values": {"electron_mass_mₑ": 19, "electron_masses_by_direction_mₑ": {"along a": 6.7, "at 13° from the normal to the ac plane": "over 50", "at 2° from the normal to the ab plane": "over 50"}, "electron_density_of_states_mass_mₑ": 12, "effective_density_of_conduction_states_at_300_K_per_cm3": 1e+21, "conduction_bottom_at": "zone-boundary point k = (0, 0.5, 0)", "distance_to_the_next_conduction_band_eV": 0.02, "hole_mass_mₑ": 31, "hole_masses_by_direction_mₑ": {"at 20° from [101]": 20, "at 9° from the normal to the ac plane": 34, "at 11° from [10−1]": "over 50"}, "hole_density_of_states_mass_mₑ": 13, "effective_density_of_valence_states_at_300_K_per_cm3": 1.2e+21, "valence_top_at": "zone-boundary point k = (0.5, −0.5, 0)", "distance_to_the_next_valence_band_eV": 0.02}, "structure": {"cell": {"a": 7.278, "b": 7.967, "c": 11.624, "alpha": 99.47, "beta": 100.31, "gamma": 113.82}, "sites": [["N", "2i", 0.1012, 0.1692, 0.2972], ["N", "2i", 0.1816, 0.4208, 0.1793], ["N", "2i", 0.2792, 0.1288, 0.1119], ["H", "2i", -0.0115, 0.2289, 0.4459], ["H", "2i", 0.0354, 0.0683, 0.6331], ["H", "2i", 0.0395, 0.7965, 0.9691], ["H", "2i", 0.1093, 0.5951, 0.6806], ["H", "2i", 0.0929, 0.571, 0.4452], ["H", "2i", 0.0878, 0.9009, 0.2523], ["H", "2i", 0.109, 0.0188, 0.8654], ["H", "2i", 0.1464, 0.6735, 0.8822], ["H", "2i", 0.1224, 0.6494, 0.2487], ["H", "2i", 0.221, 0.9078, 0.7745], ["H", "2i", 0.1801, 0.5982, 0.0632], ["H", "2i", 0.2594, 0.3709, 0.4671], ["H", "2i", 0.2499, 0.4154, 0.0123], ["H", "2i", 0.308, 0.1338, 0.5159], ["H", "2i", 0.3194, 0.9296, 0.44], ["H", "2i", 0.3482, 0.6465, 0.3363], ["H", "2i", 0.4327, 0.2987, 0.9247], ["H", "2i", 0.4838, 0.2128, 0.7908], ["Co", "2i", 0.3544, 0.303, 0.246], ["C", "2i", 0.0343, 0.733, 0.8775], ["C", "2i", 0.0569, 0.4614, 0.3636], ["C", "2i", 0.0826, 0.8851, 0.8067], ["C", "2i", 0.1055, 0.3081, 0.4023], ["C", "2i", 0.102, 0.0005, 0.334], ["C", "2i", 0.1854, 0.5586, 0.2843], ["C", "2i", 0.2692, 0.522, 0.0916], ["C", "2i", 0.3039, 0.0566, 0.4275], ["C", "2i", 0.4972, 0.6583, 0.1475], ["O", "2i", 0.4004, 0.0799, 0.0804], ["S", "2i", 0.3698, 0.4575, 0.7695], ["S", "2i", 0.4762, 0.7936, 0.6243]], "relaxed_in": "r²SCAN+rVV10", "starting_structure": "a measured one from the Crystallography Open Database"}, "ground_state": {"method": "r²SCAN+rVV10", "program": "dft", "energy_above_hull_meV_per_atom": 215, "magnetic_order": "none"}, "notes_on_the_results": {"notes": ["Electrons, whose edge lies at the zone-boundary point k = (0, 0.5, 0): 6.68 mₑ along a, 210 at 13° from the normal to the ac plane and 1700 at 2° from the normal to the ab plane, with a harmonic mean of 19.3. Their density-of-states mass, with all bands and valleys, is 12.0 mₑ. At the edge's own wavevector, the next band lies 0.16 eV higher. Among the states within 0.1 eV of the edge, that vertical distance falls to about 0.02 eV.", "Holes, whose edge lies at the zone-boundary point k = (0.5, −0.5, 0): 20.3 mₑ at 20° from [101], 34.2 at 9° from the normal to the ac plane and 52 at 11° from [10−1], with a harmonic mean of 30.7. Their density-of-states mass, with all bands and valleys, is 13.2 mₑ. At the edge's own wavevector, the next band lies 0.14 eV lower. Among the states within 0.1 eV of the edge, that vertical distance falls to about 0.02 eV.", "HSE06 puts the valence top at zone-boundary point k = (0, 0, 0.5), so the holes' masses may differ from these.", "The gap of these bands, 1.45 eV, is well under HSE06's with spin–orbit coupling, 2.61, so their edges may be other states than the real ones, or have other shapes.", "The remaining notes are on the crystal's structure and ground state.", "In our tests on crystals of molecules, so narrow a gap in r²SCAN+rVV10 was typically 40 to 50% narrower than HSE06's."], "on_the_method": {"known_error": "We have no test on crystals of molecules or on bands as narrow as its electrons' and holes', whose masses depend strongly on the functional, and whose real carriers often hop as small polarons."}}, "run_times": {"this_property": ["r²SCAN+rVV10 single point with band energies, 4 runs (68 atoms, 18 k-points): from 49 s (bands at 203 k-points) to 78 s (bands at 320 k-points) on 16 vCPUs (Intel Xeon), summing to 4.2 min.", "BoltzTraP2, band interpolation and Boltzmann transport (68 atoms, 6 bands, 214 irreducible k-points): 3 s on 4 vCPUs (Intel Xeon).", "Together these used 67 vCPU-minutes."]}}